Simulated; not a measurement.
{"formula": "Ca2(CN2)F2", "space_group": "P-3m1", "property": "infrared spectrum", "method": {"name": "r²SCAN, from the harmonic vibrations at Γ and the Born charges", "program": "dft", "known_error": "In our tests of r²SCAN on 200 measured infrared and Raman lines of 41 crystals, half of the frequencies were within 1.6% and nine in ten within 7%, soft ones worst, but no intensity was compared with a measurement."}, "notes": ["By symmetry, the optical modes are 3A1g + 3Eg, seen in Raman spectra alone; and 3A2u + 3Eu, seen in infrared spectra alone.", "Only a few kinds of bond are examined in naming a mode's motion, so it may also stretch others.", "The lines are at their harmonic, transverse frequencies. Stability away from Γ wasn't calculated. Intensities are areas, averaged over directions and for a mole of the formula as it's written. A relative one has the largest as 100, and is null where symmetry forbids the line. Brackets give the direction of the field that is absorbed. Only the main shares of the kinetic energy are given.", "The remaining notes are on the crystal's structure and ground state.", "The gap in r²SCAN is typically 20 to 30% too narrow, by our tests."], "structure": {"cell": {"a": 3.751, "c": 8.11}, "sites": [["Ca", "2d", "1/3", "2/3", 0.3005], ["C", "1a", 0, 0, 0], ["N", "2c", 0, 0, 0.1514], ["F", "2d", "1/3", "2/3", 0.5953]], "relaxed_in": "r²SCAN", "starting_structure": "a calculated one, made by putting other elements into a structure from the Materials Project or the Crystallography Open Database and relaxing it with the learned potential PET-OMat"}, "values": {"infrared_active_lines": 6, "strongest_line_cm-1": 2151, "its_intensity_km_per_mol": 1679, "total_intensity_km_per_mol": 3636, "highest_polar_longitudinal_frequency_cm-1": 2217, "lines": [{"frequency_cm-1": 104, "symmetry": "Eg", "relative_intensity": null, "raman_active": true, "kinetic_energy": "Ca 61%, N 29%"}, {"frequency_cm-1": 238, "symmetry": "Eu (⊥ c)", "relative_intensity": 14, "raman_active": false, "kinetic_energy": "N 49%, C 25%", "motion": "shifts CN₂ groups"}, {"frequency_cm-1": 265, "symmetry": "Eg", "relative_intensity": null, "raman_active": true, "kinetic_energy": "N 70%, Ca 29%", "motion": "turns CN₂ groups"}, {"frequency_cm-1": 265, "symmetry": "A2u (∥ c)", "relative_intensity": 44, "raman_active": false, "kinetic_energy": "Ca 49%, F 23%, N 21%"}, {"frequency_cm-1": 265, "symmetry": "A1g", "relative_intensity": null, "raman_active": true, "kinetic_energy": "Ca 65%, F 34%"}, {"frequency_cm-1": 280, "symmetry": "Eu (⊥ c)", "relative_intensity": 50, "raman_active": false, "kinetic_energy": "F 63%, Ca 37%"}, {"frequency_cm-1": 307, "symmetry": "A2u (∥ c)", "relative_intensity": 3, "raman_active": false, "kinetic_energy": "F 53%, N 32%, C 15%"}, {"frequency_cm-1": 318, "symmetry": "Eg", "relative_intensity": null, "raman_active": true, "kinetic_energy": "F 89%"}, {"frequency_cm-1": 354, "symmetry": "A1g", "relative_intensity": null, "raman_active": true, "kinetic_energy": "F 65%, Ca 34%"}, {"frequency_cm-1": 665, "symmetry": "Eu (⊥ c)", "relative_intensity": 6, "raman_active": false, "kinetic_energy": "C 67%, N 33%", "motion": "bends CN₂ groups"}, {"frequency_cm-1": 1318, "symmetry": "A1g", "relative_intensity": null, "raman_active": true, "kinetic_energy": "N 100%", "motion": "stretches C–N symmetrically"}, {"frequency_cm-1": 2151, "symmetry": "A2u (∥ c)", "relative_intensity": 100, "raman_active": false, "kinetic_energy": "C 70%, N 30%", "motion": "stretches C–N antisymmetrically"}]}, "ground_state": {"method": "r²SCAN", "program": "dft", "energy_above_hull_meV_per_atom": 11, "magnetic_order": "none"}, "notes_on_the_results": {"notes": ["The Born charges, as means over directions and each element's atoms, are 2.44 for Ca, 1.04 for C, −1.61 for N and −1.35 for F. A line's dipole needn't follow from the mean Born charges, since their principal values run from −0.09 to 3.30 for C and from −2.62 to −1.10 for N."]}, "run_times": {"this_property": ["r²SCAN DFPT Γ-point phonons, permittivity and Born charges with their ground state (7 atoms, 108 k-points, further k-points of its own for the field's response): 15 s on 4 vCPUs (Intel Xeon)."]}}